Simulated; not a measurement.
{"formula": "Cd4Se3S", "space_group": "Pmn2_1", "property": "point defect", "of": {"defect": "F on Se's site", "site": ["Se", "4b", 0.2491, 0.3324, 0.1211]}, "method": {"name": "HSE06 supercell at one k-point, with the atoms held where r²SCAN+rVV10 left them after a search in PBEsol, and corrected for its size", "program": "VASP 6.6.1, with our DFT code for the band gap and the permittivities, and pydefect 0.10.1 for the correction", "known_error": "Twenty donors' levels were 0.13 eV from measured ones on average, but the eight deeper than 0.1 eV were 0.3 off and the worst 1.2."}, "notes": ["Charges from +1 to −1 were calculated, in a supercell of 48 atoms whose images lie 10.2 Å apart. There, at one mean-value k-point, away from Γ, VASP relaxed eleven defect structures with PBEsol, and then, with r²SCAN+rVV10, the best at each charge that the defect held. A relaxation stops, often at its first step in the second functional, once it is predicted to gain under 4 meV more in the first or 8 meV in the second, and that gain is counted. One that runs out of steps may have up to 50 meV left. The size correction (after Kumagai and Oba) uses a static permittivity of 9.2 to 9.8 by axis. Of two sites it is on the one that is lowest at a charge of +1, by 0.02 eV in PBEsol. Its other charges were started only there, and on another site its levels may differ.", "Only the nearest neighbours are listed, so longer bonds may be left out.", "A shallow level's depth isn't the hybrid's own, since the model takes its mass and permittivity from the study in r²SCAN.", "The remaining notes are on the crystal's structure and ground state.", "The gap in r²SCAN+rVV10 is typically 20 to 30% too narrow, by our tests."], "structure": {"cell": {"a": 8.544, "b": 7.399, "c": 6.966}, "sites": [["Cd", "2a", 0, 0.1551, 0], ["Cd", "2a", 0, 0.83, 0.4846], ["Cd", "4b", 0.2437, 0.6707, 0.0009], ["Se", "2a", 0, 0.1633, 0.6203], ["Se", "4b", 0.2491, 0.3324, 0.1211], ["S", "2a", 0, 0.8316, 0.1202]], "relaxed_in": "r²SCAN+rVV10", "starting_structure": "a calculated one from the Alexandria database"}, "values": {"host_band_gap_eV": 1.72, "stable_charges": [1, 0], "transition_levels": [{"charges": "+1/0", "above_valence_band_eV": 1.7, "below_conduction_band_eV": 0.02, "kind": "shallow donor"}]}, "ground_state": {"method": "r²SCAN+rVV10", "program": "our DFT code", "energy_above_hull_meV_per_atom": 2, "magnetic_order": "none"}, "notes_on_the_results": {"notes": ["VASP then ran HSE06 on three of the defect's structures and on the perfect cell, with the atoms held. Those are the states that were stable in r²SCAN or might become so, and the hybrid hasn't tested any other charge. The valence-band top is the perfect cell's highest level, moved by r²SCAN's step from its k-point to the true top, and the gap of 1.7 eV is HSE06's by our DFT code.", "As the Fermi level rises through the gap, the defect's charge goes from +1 to 0. (+1/0) is shallow: no deeper state of its electron was found, and a hydrogen-like model with a calculated band mass of 0.12 free-electron masses binds it by roughly 0.019 eV. No negative state was found to be stable in the gap (though the crossing (+1/−1) lies only 0.19 eV inside the conduction band).", "Counting from the valence-band top, the study from r²SCAN+rVV10's energies, in the same gap, has (+1/−1) at 1.69 eV.", "At a charge of +1, it has 3 Cd at 2.35 to 2.39 Å, where Se had 4 Cd at 2.64 Å (of which 1 Cd is now 3.66 Å away), and lies 0.5 Å off the site."]}, "run_times": {"this_property": ["Our DFT code, r²SCAN single point, 2 runs (16 atoms): 14 s (24 k-points) and 53 s (96 k-points) on 4 vCPUs (AMD EPYC).", "Our DFT code, r²SCAN single point with band energies (16 atoms, 24 k-points, bands at 54 k-points): 22 s on 16 vCPUs (AMD EPYC).", "Our DFT code, r²SCAN single point with band energies, 2 runs (16 atoms, bands at 4 k-points): 22 s (24 k-points) and 43 s (54 k-points) on 4 vCPUs (AMD EPYC).", "Our DFT code, HSE06 single point (16 atoms, 36 k-points): 3.8 min on 16 vCPUs (AMD EPYC).", "Our DFT code, r²SCAN DFPT Γ-point phonons, permittivity and Born charges with their ground state (16 atoms, 54 k-points, 250-point k-mesh for the density and further k-points of its own for the field's response): 6.5 min on 16 vCPUs (AMD EPYC).", "pydefect, finite-size charge corrections, 18 runs: 1 to 3 s each on 4 vCPUs, summing to 38 s.", "Its runs, timed or not, include those on the perfect crystal, and the semilocal search for the defect's structures."]}}